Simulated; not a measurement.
{"formula": "Mg2GaSbO6", "space_group": "R3", "property": "electric field gradients and quadrupole couplings", "method": {"name": "r²SCAN", "program": "dft", "known_error": "In our tests on 74 crystals, 83 quadrupole couplings of various elements lay typically 10% from the measured ones, and within 25% four times in five, though small ones can be far off."}, "notes": ["The gradients are for atoms at rest. Vzz is the tensor's principal value of largest size. A coupling is the size of eQVzz/h, for the isotope's tabulated quadrupole moment Q (Stone, IAEA, INDC(NDS)-0833, 2021). A site's number counts its element's sites in the structure's order.", "Spin–orbit coupling is left out, which can move the gradients at and beside Sb. In our tests it moved some heavy elements' by next to nothing, and Bi's in Bi₂Se₃ by over half.", "The remaining notes are on the crystal's structure and ground state.", "The gap in r²SCAN is typically 20 to 30% too narrow, by our tests."], "values": {"sites": {"Mg1": {"Vzz_1e21_V_per_m2": 0.8, "asymmetry": 0.0, "isotope": "25Mg", "quadrupole_coupling_size_MHz": 3.87, "highest_NQR_line_MHz": 1.16}, "Mg2": {"Vzz_1e21_V_per_m2": 1.01, "asymmetry": 0.0, "isotope": "25Mg", "quadrupole_coupling_size_MHz": 4.88, "highest_NQR_line_MHz": 1.46}, "Ga": {"Vzz_1e21_V_per_m2": 2.1, "asymmetry": 0.0, "isotope": "69Ga", "quadrupole_coupling_size_MHz": 8.7, "highest_NQR_line_MHz": 4.35}, "Sb": {"Vzz_1e21_V_per_m2": 1.51, "asymmetry": 0.0, "Vzz_axis": "along c", "isotope": "121Sb", "quadrupole_coupling_size_MHz": 19.8, "highest_NQR_line_MHz": 5.95}, "O1": {"Vzz_1e21_V_per_m2": 8.94, "asymmetry": 0.34, "isotope": "17O", "quadrupole_coupling_size_MHz": 5.53, "highest_NQR_line_MHz": 1.62}, "O2": {"Vzz_1e21_V_per_m2": 9.74, "asymmetry": 0.26, "isotope": "17O", "quadrupole_coupling_size_MHz": 6.03, "highest_NQR_line_MHz": 1.79}}}, "structure": {"cell": {"a": 5.124, "c": 13.675}, "sites": [["Mg", "3a", 0, 0, 0], ["Mg", "3a", 0, 0, 0.497], ["Ga", "3a", 0, 0, 0.2114], ["Sb", "3a", 0, 0, 0.7055], ["O", "9b", 0.0425, 0.6858, 0.2749], ["O", "9b", 0.0426, 0.3545, 0.7745]], "relaxed_in": "r²SCAN", "starting_structure": "a calculated one, made by putting other elements into a structure from the Materials Project or the Crystallography Open Database and relaxing it with the learned potential PET-OMat"}, "ground_state": {"method": "r²SCAN", "program": "dft", "energy_above_hull_meV_per_atom": 28, "magnetic_order": "none"}, "notes_on_the_results": {"notes": ["By Löwdin's projections, Sb's p orbital along the axis of Vzz holds 0.61 electrons, and the two across it 0.61 each on average. These counts move charge from anions to cations, so they compare only between sites with like neighbours, and to about 0.03 electron. In our tests an imbalance of under 0.2 electron followed the gradient poorly."]}, "run_times": {"this_property": ["r²SCAN single point with electric field gradients (10 atoms, 432 k-points): 14 s on 4 vCPUs (AMD EPYC).", "r²SCAN single point (10 atoms, 432 k-points): 21 s on 4 vCPUs (AMD EPYC).", "Together these used 2.3 vCPU-minutes."]}}